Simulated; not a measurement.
{"formula": "BeTe", "space_group": "F-43m", "property": "relaxed structure and ground state", "method": {"name": "B3LYP", "program": "dft", "in_general": "The crystal is relaxed with density functional theory in a plane-wave PAW code, using B3LYP, a hybrid functional that was fitted to molecules, with a fifth of exact exchange, with spin. DFT starts from a learned potential's guess (PET-MAD or PET-OMat) where that lies near the starting structure, and from the starting structure too where the guess goes far. A few collinear magnetic orders are tried wherever a moment survives, and the relaxation keeps the starting symmetry unless such an order lowers it. All this is at 0 K, for perfectly ordered crystals, without zero-point energy, spin–orbit coupling, a Hubbard U or long-range dispersion forces. Here r²SCAN relaxes each crystal first and searches its magnetic orders. B3LYP then relaxes it again on a coarser k-mesh, and its energy is corrected to the usual mesh by the change that r²SCAN shows between the two. In HSE06, where we tested it, that leaves an error of about 2 meV per atom in an insulator, and up to 20 in a metal. Where both functionals give a crystal no moments and a gap of over 0.15 eV, and r²SCAN shows that the coarser mesh displaces its structure, that is corrected in the same way.", "caveats": ["Spin–orbit coupling, which is left out, may narrow this gap. In our tests on 257 tellurides, pooled over methods from PBE and r²SCAN to hybrids and G₀W₀, it took 0.2 eV off the gap in the median, and up to 0.6."]}, "values": {"volume_Å3_per_atom": 23.23, "density_g_per_cm3": 4.88, "formation_energy_eV_per_atom": -0.556, "band_gap_eV": 3.41, "least_direct_gap_eV": 4.95, "magnetic_order": "none"}, "structure": {"cell": {"a": 5.707}, "sites": [["Be", "4a", 0, 0, 0], ["Te", "4c", 0.25, 0.25, 0.25]], "relaxed_in": "B3LYP", "starting_structure": "a calculated one from the Materials Project", "before_relaxation": {"space_group": "F-43m", "cell": {"a": 5.663}, "sites": [["Be", "4a", 0, 0, 0], ["Te", "4c", 0.25, 0.25, 0.25]]}}, "notes_on_the_results": {"notes": ["Relaxed BeTe: space group F-43m, 2 atoms in the primitive cell, 23.23 Å³ per atom, 4.88 g/cm³", "Neighbours: Be has 4 Te at 2.47 Å [BeTe₄ tetrahedron]. Te has 4 Be at 2.47 Å.", "Formation energy: −0.556 eV per atom, from hcp Be (space group P6_3/mmc) and trigonal Te (space group P3_121).", "Magnetism: no moments.", "r²SCAN had relaxed the crystal to 22.64 Å³ per atom.", "Band gap (B3LYP): 3.41 eV, indirect, from Γ to X. The least direct gap is 4.95 eV, at Γ. Spin–orbit coupling, which is left out, may narrow this gap. In our tests on 257 tellurides, pooled over methods from PBE and r²SCAN to hybrids and G₀W₀, it took 0.2 eV off the gap in the median, and up to 0.6. On this structure r²SCAN's gap is 2.44 eV, and its least direct gap is 4.06 eV."]}, "run_times": {"this_calculation": ["r²SCAN single point, 4 runs (2 atoms): from 1 s (9×9×9 k-mesh) to 4 s (6×6×6 k-mesh, spin-polarised) on 4 vCPUs, summing to 8 s.", "r²SCAN relaxation (2 atoms, 6×6×6 k-mesh, 3 steps): 2 s on 4 vCPUs (Intel Xeon 6975P-C).", "B3LYP relaxation (2 atoms, 5×5×5 k-mesh, 4 steps): 12 s on 16 vCPUs (Intel Xeon).", "r²SCAN single point with band energies, 2 runs (2 atoms, 6×6×6 k-mesh): 1 s (bands at 5 k-points) and 2 s (bands at 52 k-points) on 4 vCPUs (AMD EPYC 9R45).", "B3LYP single point (2 atoms, 6×6×6 k-mesh): 12 s on 16 vCPUs (Intel Xeon).", "Together these used 7.3 vCPU-minutes."]}}